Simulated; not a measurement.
{"formula": "MgRh2Al10", "space_group": "Cmcm", "property": "orbital make-up of the electronic states", "method": {"name": "r²SCAN, with Löwdin's projections of the states", "program": "our DFT code", "known_error": "In our tests on 61 crystals, our DFT code and VASP agreed within 0.05 eV on a centre and 1 point on a share nine times in ten, but another choice of orbitals often changes a share by 10 to 60% of itself, and typically moves a centre by 0.1 eV, or by 0.3 for an early metal's d and 0.7 for a metal's p."}, "notes": ["Our DFT code projects the states on free atoms' orbitals, made orthogonal by Löwdin's method, and our own script averages over energy, so counts and shares are approximate.", "A shell's centre is the mean energy of the middle 80% of its filled states, over all its element's atoms, and its marks are the means around their 10% and 90% points. Its count includes its share of the bonds, so a formally empty shell has one too.", "Energies are from the Fermi level, and states are counted down to −12 eV, or −17 for Al 3p. A shell may have gaps between its marks, so its centre is a mean and needn't be a level. Weight in a distant band can pull a mark far out, and the centre too.", "Densities of states are of both spins, and are converged to about 5%, except beside narrow peaks and in dips. Those at the Fermi level are averaged over about 0.1 eV, so beside a steep edge they take in its tail.", "The rest of the states lies in shells that aren't named, such as most elements' outer s, or in no orbital, as between the atoms. Most metals' empty p shells aren't projected on, so their neighbours' counts and shares take in part of that weight."], "structure": {"cell": {"a": 9.05, "b": 10.128, "c": 9}, "sites": [["Mg", "4c", 0, 0.1278, 0.25], ["Rh", "8d", 0.25, 0.25, 0], ["Al", "8e", 0.2264, 0, 0], ["Al", "8f", 0, 0.1498, 0.5991], ["Al", "8f", 0, 0.3768, 0.0514], ["Al", "8g", 0.1476, 0.6259, 0.25], ["Al", "8g", 0.2197, 0.3634, 0.25]], "relaxed_in": "r²SCAN", "starting_structure": "a calculated one from the Alexandria database"}, "values": {"filled_shells": {"Rh 4d": {"electrons_per_atom": 8.5, "centre_eV": -3.8, "lower_mark_eV": -5.8, "upper_mark_eV": -1.9}, "Al 3p": {"electrons_per_atom": 2.2, "centre_eV": -4.36, "lower_mark_eV": -8.6, "upper_mark_eV": -1.1}}, "states_at_the_fermi_level_per_eV_per_atom": 0.21, "mean_states_per_eV_per_atom_in_ranges_from_the_fermi_level": {"−1.5 to 0 eV": 0.28, "−0.3 to 0 eV": 0.24, "0 to 0.3 eV": 0.21, "0 to 1.5 eV": 0.33}, "shares_at_the_fermi_level_percent": {"Al 3p": 55, "Rh 4d": 14, "the rest": 32}, "states_at_the_fermi_level_per_eV_per_atom_of_its_element": {"Rh 4d": 0.18, "Al 3p": 0.15}}, "ground_state": {"method": "r²SCAN", "program": "our DFT code", "energy_above_hull_meV_per_atom": 17, "magnetic_order": "none"}, "notes_on_the_results": {"notes": ["Within 1.5 eV of the Fermi level the density of states, per eV and atom and averaged over about 0.1 eV, is highest (0.44) at +1.40 eV. Within 1.5 eV of the Fermi level it is lowest (0.18) at +0.10 eV."]}, "run_times": {"this_property": ["Our DFT code, r²SCAN single point with density of states (26 atoms, 144 k-points, 800-point k-mesh for the density of states): 50 s on 16 vCPUs (AMD EPYC)."]}}